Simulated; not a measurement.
{"material": "amorphous Al₃₅Si₂₅Mg₂₂La₁₈ oxide", "family": "silicate, aluminate and oxynitride glasses", "design": {"Al": 35, "Mg": 22, "Sr": 0, "La": 18, "Y": 0, "Sc": 0, "Ta": 0, "Ti": 0, "nitrogen": 0}, "nominal_atomic_percent": {"Al": 13.92, "Si": 9.94, "Mg": 8.75, "La": 7.16, "O": 60.24}, "method": "A learned potential (a NEP fitted to r²SCAN) cooled 16 melts of about 399 atoms from 3538 K at 7 K/ps in LAMMPS. Anions were kept from pairing in the melts, and any percentage of N in the name is of the anions. The densities and neighbours are the potential's, at 300 K, over the 16 that stayed amorphous. The mean coordination counts the anions around a cation, which lie within 2.4 Å of Al, 3.2 Å of La, 2.7 Å of Mg and 2.1 Å of Si. The neighbours are counted in the same way. The rest are means over small cells, which the potential quenched faster. r²SCAN in the DFT code relaxed the atoms without spin, in a cell whose volume the potential had set, and HSE06 was run on the result. A gap lies between a cell's highest filled and lowest empty levels at Γ, so tail and defect states count. The formation energy is from the elements' crystals and O₂ and N₂ molecules, with no correction. The quench is many orders of magnitude faster than any real melt's, and the glass has no hydrogen or pores, so a deposited film may be denser or lighter. This composition may crystallise or unmix when it is really melted.", "check_against_measurements": {"summary": "This method's density was compared with 56 measurements on bulk silicate, aluminate and oxynitride glasses, of which 23 were new after the potential's last refit. It was 4% low on average and 11% low at worst, in the only glass with Ta, and a change between two glasses was off by 3.7% (root mean square). Only one glass had Ti, and every one with nitrogen also had Mg, Sr, Sc, Y or La. The number density is the same quantity over the known mean mass, so it has the same errors. No deposited film was compared, and nor was any gap, formation energy or coordination number.", "properties": {"density": {"bar": "met", "least_change_taken_as_resolved": "8%"}, "number density": {"bar": "met", "least_change_taken_as_resolved": "8%"}}}, "density_g_per_cm3": {"mean": 3.557, "standard_error": 0.01}, "atoms_per_nm3": {"mean": 75.848, "standard_error": 0.175}, "mean_coordination": {"mean": 4.833, "standard_error": 0.011}, "formation_energy_ev_per_atom": {"mean": -3.158, "standard_error": 0.007}, "r2scan_gap_ev": {"mean": 4.327, "standard_error": 0.085}, "hse06_gap_ev": {"mean": 5.417, "standard_error": 0.08}, "each_glass_density_g_per_cm3": [3.51, 3.57, 3.539, 3.614, 3.578, 3.541, 3.521, 3.491, 3.557, 3.592, 3.647, 3.574, 3.539, 3.524, 3.538, 3.568], "neighbours": {"Al": {"O": {"number": 4.197, "distance_angstrom": 1.793}}, "La": {"O": {"number": 7.261, "distance_angstrom": 2.586}}, "Mg": {"O": {"number": 4.805, "distance_angstrom": 2.083}}, "Si": {"O": {"number": 4.002, "distance_angstrom": 1.637}}}, "small_cells": {"asked": 6, "relaxed": 6, "with_hse06": 6, "whose_relaxation_ended_early": 0, "with_crystalline_order": 0}, "run_times": ["a learned potential's quench at 7 K/ps in LAMMPS, 4 melts to a run, 4 runs (397 to 400 atoms): 3,449 to 3,526 s each on 4 vCPUs (AMD EPYC).", "a learned potential's quench of 6 small cells in LAMMPS (78 atoms): 199 s on 4 vCPUs (AMD EPYC).", "r²SCAN relaxation, 6 runs (78 to 83 atoms): 19 to 74 s each on 16 vCPUs (AMD EPYC, Intel Xeon).", "r²SCAN single point, 6 runs (78 to 83 atoms): 6 to 15 s each on 16 vCPUs (AMD EPYC, Intel Xeon).", "HSE06 single point, 6 runs (78 to 83 atoms): 12 to 37 s each on 16 vCPUs (AMD EPYC, Intel Xeon)."]}